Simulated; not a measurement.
{"formula": "Cs7Au5O2", "space_group": "Immm", "property": "elastic stiffness", "method": {"name": "r²SCAN, from the stresses under strains of about 1% with the atoms relaxed, at 0 K", "program": "dft", "known_error": "In our tests of r²SCAN on semiconductors and insulators without moments, the bulk modulus was typically 6% from the measured one (167 crystals), and the shear modulus 4%, mostly too high (57)."}, "notes": ["The constants are the independent ones, in Voigt's notation, with x along a and y in the plane of a and b.", "The first three moduli are a polycrystal's, as Hill's means of Reuss's and Voigt's bounds, and they give the sound speeds and the Debye temperature. The hydrostatic bulk modulus is a single crystal's, in the limit of zero pressure. The minimum conductivity is Cahill's estimate of what vibrations alone would carry in the same solid fully disordered, at high temperature, and isn't the crystal's.", "An elastically stable crystal can still have unstable vibrations.", "The values leave out spin–orbit coupling.", "The remaining notes are on the crystal's structure and ground state.", "In an intermetallic compound, boride, carbide or silicide of a transition metal, the gap in r²SCAN can be too wide as well as too narrow.", "With spin–orbit coupling a gap in r²SCAN is usually too narrow, so it needn't be nearer the real one than the gap without."], "values": {"bulk_modulus_GPa": 16.4, "shear_modulus_GPa": 8.2, "young_modulus_GPa": 21.2, "poisson_ratio": 0.28, "elastically_stable": true, "elastic_constants_GPa": {"C11": 30.2, "C12": 7.6, "C13": 8.2, "C22": 41.6, "C23": 12.4, "C33": 23.5, "C44": 9.6, "C55": 5.4, "C66": 6.4}, "density_g_per_cm3": 6.44, "hydrostatic_bulk_modulus_GPa": 16.0, "bulk_modulus_bounds_GPa": [16.0, 16.9], "shear_modulus_bounds_GPa": [7.7, 8.8], "universal_anisotropy_index": 0.71, "bulk_over_shear_modulus": 1.99, "young_moduli_along_x_y_z_GPa": [27.0, 34.7, 18.6], "linear_compressibilities_along_x_y_z_per_TPa": [22.5, 11.4, 28.7], "longitudinal_sound_speed_km_per_s": 2.06, "transverse_sound_speed_km_per_s": 1.13, "mean_sound_speed_km_per_s": 1.26, "debye_temperature_K": 114, "minimum_lattice_thermal_conductivity_W_per_m_K": 0.22}, "structure": {"cell": {"a": 6.03, "b": 9.663, "c": 17.235}, "sites": [["Cs", "2a", 0, 0, 0], ["Cs", "4h", 0, 0.2093, 0.5], ["Cs", "8l", 0, 0.2801, 0.1687], ["Au", "2d", 0.5, 0, 0.5], ["Au", "4i", 0, 0, 0.3133], ["Au", "4j", 0.5, 0, 0.1467], ["O", "4g", 0, 0.2918, 0]], "relaxed_in": "r²SCAN", "starting_structure": "a measured one from the Crystallography Open Database"}, "ground_state": {"method": "r²SCAN", "program": "dft", "energy_above_hull_meV_per_atom": 0, "magnetic_order": "none"}, "run_times": {"this_property": ["r²SCAN relaxation in a fixed cell for the elastic constants, 7 runs (14 atoms, 45 k-points): from 7 s (1 step) to 19 s (4 steps) on 16 vCPUs (AMD EPYC), summing to 1.8 min."]}}